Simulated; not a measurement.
{"formula": "Cu3TaS4", "space_group": "P-43m", "property": "relaxed structure and formation energy", "method": {"name": "r²SCAN", "program": "dft", "known_error": "On compounds other than oxides and halides in our tests, it missed measured formation enthalpies by 0.06 eV per atom and volumes by 1.6% on average. Its competing phases and elements may have used any of our builds. Put on one zero, their energies agreed within 0.13 meV per atom in nine of ten, but about one magnetic run in fifty ended in another state."}, "notes": ["A learned potential took the relaxation's first steps, and DFT finished it. No distortion of lower symmetry was looked for, except any that an order of spins or orbitals brings, so the crystal may be unstable against one.", "The values with spin–orbit coupling rest on a further run, with no atom moved. All the others leave it out.", "The hull is built from a list of measured and predicted phases of these elements, in the same method. Most of those were relaxed by a learned potential and then loosely by DFT, which in a few left the potential's cell as it was.", "In our tests the cohesive energies of 22 transition metals missed by 0.4 eV per atom on average, and a compound carries its elements' errors in proportion.", "The formation energy is relative to fcc Cu, bcc Ta and orthorhombic S₈.", "Our list of phases has no other structure of this formula, so none was compared.", "r²SCAN puts Cu's and Ag's filled d levels too high, so such a compound's gap is typically 0.6 to 1.1 eV too narrow, and can close."], "values": {"formation_energy_eV_per_atom": -0.722, "energy_above_hull_meV_per_atom": 0, "cohesive_energy_eV_per_atom": 4.65, "band_gap_eV": 2.09, "gap_is_direct": false, "least_direct_gap_eV": 2.54, "density_g_per_cm3": 5.01, "volume_Å3_per_atom": 20.72, "magnetic_order": "none", "formation_energy_with_spin_orbit_eV_per_atom": -0.72, "band_gap_with_spin_orbit_eV": 2.04, "least_direct_gap_with_spin_orbit_eV": 2.5, "dimensions_of_bonding": 3, "is_polar": false, "nearest_neighbours_Å": {"Ta–S": 2.31, "Cu–S": 2.36}, "neighbours": {"Cu": "4 S at 2.36 Å and 2 Ta at 2.75 Å [CuS₄ tetrahedron]", "Ta": "4 S at 2.31 Å and 6 Cu at 2.75 Å [TaS₄ tetrahedron]", "S": "1 Ta at 2.31 Å and 3 Cu at 2.36 Å"}, "shortest_distances_of_other_pairs_Å": {"Cu–Cu": 3.88}, "lowest_mixture_of_other_formulas": [{"formula": "CuTaS3", "space_group": "Pnma", "share_of_atoms": 0.625, "formation_energy_eV_per_atom": -0.919, "structure_is_from": "the Materials Project"}, {"formula": "Cu3S2", "space_group": "P-42_1m", "share_of_atoms": 0.312, "formation_energy_eV_per_atom": -0.267, "structure_is_by_analogy": true}, {"formula": "Cu", "share_of_atoms": 0.062}], "energy_above_that_mixture_meV_per_atom": -64}, "measured": ["The measured optical gap is 2.7 eV, at an unstated temperature, by optical absorption, taken here to be of the form with space group P-43m (quoted by Kehoe et al., Journal of Materials Chemistry C, 2015).", "Measured: band gap 2.83 eV (powder, optical spectroscopy)."], "structure": {"cell": {"a": 5.493}, "sites": [["Cu", "3c", 0, 0.5, 0.5], ["Ta", "1b", 0.5, 0.5, 0.5], ["S", "4e", 0.2576, 0.2576, 0.2576]], "relaxed_in": "r²SCAN", "before_relaxation": {"source": "a calculated one from the Materials Project", "space_group": "P-43m", "cell": {"a": 5.487}, "sites": [["Cu", "3c", 0, 0.5, 0.5], ["Ta", "1b", 0.5, 0.5, 0.5], ["S", "4e", 0.2571, 0.2571, 0.2571]]}}, "notes_on_the_results": {"notes": ["Through its 4 S, Cu shares edges with 2 Ta, and corners with 8 Cu (Cu–S–Cu 111°). Through its 4 S, Ta shares edges with 6 Cu.", "The relaxed crystal is itself among the listed phases, one from the Materials Project, and the Materials Project or the COD lists a sample in its space group.", "No moments survive from a start with parallel spins.", "The band gap is indirect, from R to X. The least direct gap lies at X."]}, "run_times": {"relaxation_and_ground_state": ["r²SCAN single point, 3 runs (8 atoms): from 3 s (32 k-points) to 7 s (54 k-points, spin-polarised) on 4 vCPUs (AMD EPYC), summing to 15 s.", "r²SCAN relaxation (8 atoms, 54 k-points, 4 steps): 6 s on 4 vCPUs (AMD EPYC).", "r²SCAN single point with band energies, 3 runs (8 atoms, 54 k-points): from 4 s (bands at 21 k-points) to 6 s (bands at 36 k-points) on 4 vCPUs (AMD EPYC), summing to 14 s.", "r²SCAN+SOC single point with band energies (8 atoms, 32 k-points, bands at 8 k-points): 7 s on 4 vCPUs (AMD EPYC).", "Together these used 2.8 vCPU-minutes."]}}